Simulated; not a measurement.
{"material": "amorphous SiO₂/largely crystalline HfO₂ with an oxide layer of 50% Hg and 50% Yb", "family": "dipole layers between amorphous silica and largely crystalline hafnia", "design": {"dopant": "Yb", "codopant": "Hg", "share": 50}, "added_cations_1e14_per_cm2": {"Hg": 3.63, "Yb": 3.63}, "method": "Learned potentials made this structure. NEP89 quenched the two films, and PET-MAD relaxed them, and then, with every mass set to 25 u, melted the middle of the stack at 5000 K, held it at 3200 K for 4.5 ps, cooled it to 1400 K in 9 ps and then to 100 K, and relaxed it. r²SCAN in VASP at 420 eV (PAW, Γ point, dipole correction) then relaxed it for up to 12 steps, towards 0.12 eV/Å. Atoms tagged 0 stayed where the potentials put them, and those tagged 2 moved as one body. A threshold shift is the vacuum step of a blank, which is the same stack with a layer of HfO₂, less this stack's. The learned potential is poor for open 4f shells, so it melted Lu in place of Yb, and only the DFT relaxation tells the two apart. There Yb is trivalent, with its 4f electrons held in the core, so their levels are left out of the gap. Our DFT code has no PAW file of Eu, Gd or Yb with 4f in the core, so VASP calculated these cells. The undoped ones are our DFT code's.", "check_against_measurements": "This method missed its check: for six elements, differences between mean shifts were 0.32 V off, where 0.25 was allowed and predicting no change gives 0.44. That supports a large change's direction, and not its size. The other quantities are unchecked. No measured shift was compared for Hg. No measured shift was compared for Yb.", "limits": "There is no silicon channel, gate metal or fixed charge, and the layer was put at the interface by hand. The potentials have no explicit long-range electrostatics. PET-MAD's energies favour large dipoles more than r²SCAN's do, so it probably exaggerates differences between layers. The slab's free faces can set its gap. The melt's height is fixed by an assumed volume for each oxide, which the added thickness mostly repeats.", "note": "This is one small glass. Its step scatters from glass to glass by 0.6 to 1.2 V, depending on the layer, so only the mean of many is a prediction. A state's shares are of its weight inside VASP's PAW spheres, and another division would give other shares.", "zero_of_the_shifts": "The blank only adds HfO₂ to HfO₂, which should shift nothing, yet its vacuum step lies 0.26 ± 0.05 V from that of the stack with no layer, for an unknown cause. So the zero of these shifts is unsure by about that much, and those from the blank were mostly more negative than the measured ones.", "r2SCAN": {"vacuum_step_hafnia_less_silica_eV": -1.736, "slab_gap_eV": 0.251, "highest_filled_state_shares": {"Si": 0.0, "O": 0.88, "Hf": 0.09, "Yb": 0.01, "Hg": 0.01}, "lowest_empty_state_shares": {"Si": 0.0, "O": 0.52, "Hf": 0.05, "Yb": 0.03, "Hg": 0.4}, "threshold_shift_V": -0.059, "largest_force_left_eV_per_angstrom": 0.589, "dopants": {"Hg": {"effective_coordination_number": 2.04, "oxygen_bond_angstrom": 2.083, "share_of_its_oxygens_on_Si": 0.12, "share_of_its_oxygens_on_Hf": 0.88}, "Yb": {"effective_coordination_number": 5.25, "oxygen_bond_angstrom": 2.188, "share_of_its_oxygens_on_Si": 0.1, "share_of_its_oxygens_on_Hf": 0.9}}, "Si_O_Si_bridges": 46, "oxygens_on_one_Si": 4, "O_O_bonds": 0}, "structure_from_the_learned_potentials": {"cell_angstrom": [10.5, 10.5, 29.0], "elements": "Si O O Si O O Si O O O O O O O O O O O Si Si O Si O O O O Si Si O O Si O O Si Si O Si O Si Si O O O O Si Si O O O O O O O Si Si O O O Si Si Si O O Si O O O Si O O O Si O O O O Hf O O O O Hf O O O O Hf O O O O O O Hf O Hf O O Hf O O O O Hf Hf Hf Hf Hf O Hf Hf Hf Hf O Hf Hf Hf O Hf O O O O Hf O Hf O O O O O O O O O O Hf O O Hf O Hf O O O O Yb O Yb Hg O O Hg Hg O O Yb Yb Hg O O O", "tags": "001001101000110110010000100110111011001001111000011011011100100101110101111211211112112222121222212212221121211121221122111221112212122211222112111111111111111111", "positions_angstrom": [[9.808, 4.388, 5.994], [6.827, 3.411, 7.788], [9.92, 5.067, 10.052], [0.954, 9.727, 6.442], [6.502, 7.398, 5.446], [4.962, 6.966, 9.858], [2.931, 4.463, 9.087], [2.878, 5.903, 8.35], [8.548, 7.545, 9.77], [0.759, 0.532, 5.456], [5.803, 4.938, 5.998], [9.678, 7.114, 7.45], [4.724, 5.643, 12.142], [7.166, 0.367, 11.462], [9.866, 4.404, 7.609], [2.974, 8.342, 9.087], [9.752, 1.173, 11.893], [4.779, 7.23, 7.283], [6.358, 0.833, 6.43], [8.737, 0.131, 11.14], [8.28, 4.0, 5.6], [10.03, 7.358, 5.886], [0.396, 3.266, 5.501], [7.738, 0.859, 7.328], [6.908, 6.774, 11.851], [0.888, 8.255, 5.76], [6.811, 3.658, 6.192], [9.66, 7.809, 10.929], [2.44, 9.794, 11.175], [4.859, 0.7, 7.146], [10.47, 3.945, 9.019], [2.621, 7.199, 11.466], [6.245, 4.801, 10.058], [3.263, 0.778, 7.58], [5.86, 3.547, 9.12], [2.887, 4.672, 10.688], [3.914, 7.117, 8.626], [10.159, 9.804, 7.464], [5.98, 1.507, 11.525], [6.037, 6.415, 6.641], [4.265, 3.652, 8.607], [0.31, 3.753, 12.099], [6.096, 2.273, 10.079], [1.553, 3.772, 8.704], [3.107, 5.726, 11.904], [0.844, 1.93, 6.306], [7.196, 6.24, 7.8], [6.655, 10.052, 5.449], [10.175, 5.834, 5.32], [4.43, 0.959, 11.516], [10.165, 2.593, 9.863], [2.39, 1.992, 6.869], [0.564, 8.192, 10.201], [2.996, 0.767, 10.794], [7.415, 8.677, 5.843], [9.143, 9.149, 11.695], [1.832, 1.781, 11.314], [3.175, 0.921, 9.184], [9.21, 0.554, 7.975], [8.287, 7.394, 8.218], [0.288, 2.307, 11.346], [6.299, 2.237, 5.585], [8.869, 8.301, 5.198], [2.137, 8.375, 10.483], [10.222, 1.77, 7.506], [8.41, 4.462, 12.454], [6.234, 2.262, 12.916], [5.809, 6.098, 10.953], [7.6, 8.695, 7.485], [8.976, 0.239, 9.533], [2.43, 9.941, 7.11], [9.713, 4.944, 11.697], [6.21, 0.72, 19.965], [9.353, 8.566, 16.708], [4.692, 5.738, 17.81], [6.241, 9.084, 23.79], [8.178, 1.816, 19.537], [6.236, 1.12, 16.078], [2.743, 9.087, 23.792], [10.124, 2.563, 19.219], [0.927, 6.185, 18.166], [7.183, 2.077, 14.733], [7.534, 8.193, 18.545], [4.487, 6.681, 21.788], [8.642, 6.923, 14.647], [9.085, 1.624, 14.867], [4.486, 2.684, 23.364], [9.739, 6.645, 23.749], [0.989, 9.406, 21.979], [2.739, 3.832, 23.802], [2.429, 2.6, 19.52], [6.237, 1.391, 23.735], [2.817, 7.984, 19.796], [2.74, 0.021, 22.259], [0.982, 1.436, 21.779], [6.241, 0.022, 22.262], [4.485, 1.431, 21.778], [4.741, 3.0, 18.305], [9.741, 0.026, 22.265], [9.741, 9.089, 23.797], [9.768, 5.323, 20.156], [4.49, 9.404, 21.973], [7.99, 1.435, 21.783], [4.491, 7.938, 23.369], [1.018, 1.078, 19.545], [8.09, 6.415, 19.576], [0.987, 2.684, 23.369], [3.159, 2.109, 16.874], [6.234, 3.832, 23.792], [0.949, 7.223, 19.742], [7.742, 7.356, 16.412], [6.111, 4.271, 17.222], [7.992, 7.938, 23.369], [0.849, 9.155, 18.817], [6.238, 5.272, 22.268], [2.738, 5.273, 22.274], [4.337, 6.612, 19.585], [4.462, 3.496, 15.958], [0.99, 7.94, 23.374], [9.737, 1.393, 23.74], [4.18, 0.509, 17.963], [1.532, 3.405, 16.928], [6.286, 8.69, 16.139], [9.739, 5.275, 22.275], [7.993, 6.684, 21.787], [9.291, 9.282, 18.534], [8.211, 0.465, 18.083], [6.215, 5.795, 20.17], [7.99, 4.158, 21.982], [7.994, 9.406, 21.976], [1.667, 0.719, 17.686], [2.74, 6.645, 23.745], [7.717, 5.728, 17.682], [2.735, 1.39, 23.73], [0.989, 4.159, 21.987], [6.243, 6.642, 23.74], [2.841, 9.392, 18.233], [9.521, 7.86, 19.974], [4.485, 4.155, 21.977], [7.988, 2.686, 23.369], [9.737, 3.835, 23.801], [4.34, 1.66, 19.683], [2.691, 5.441, 20.152], [0.985, 6.686, 21.791], [9.691, 0.215, 20.175], [6.092, 6.184, 15.488], [1.05, 4.244, 18.959], [7.298, 3.247, 18.586], [6.212, 10.191, 17.636], [10.499, 2.523, 15.903], [7.166, 3.872, 15.458], [9.932, 6.582, 11.978], [10.334, 8.305, 14.466], [1.653, 10.094, 14.761], [2.343, 5.405, 13.272], [2.8, 1.296, 15.152], [4.605, 7.419, 16.427], [7.245, 5.708, 13.686], [3.415, 4.382, 14.57], [2.862, 8.599, 16.44], [2.837, 0.171, 20.172], [4.743, 8.353, 18.385]]}, "structure_after_r2SCAN": {"cell_angstrom": [10.5, 10.5, 29.0], "elements": "Si O O Si O O Si O O O O O O O O O O O Si Si O Si O O O O Si Si O O Si O O Si Si O Si O Si Si O O O O Si Si O O O O O O O Si Si O O O Si Si Si O O Si O O O Si O O O Si O O O O Hf O O O O Hf O O O O Hf O O O O O O Hf O Hf O O Hf O O O O Hf Hf Hf Hf Hf O Hf Hf Hf Hf O Hf Hf Hf O Hf O O O O Hf O Hf O O O O O O O O O O Hf O O Hf O Hf O O O O Yb O Yb Hg O O Hg Hg O O Yb Yb Hg O O O", "tags": "001001101000110110010000100110111011001001111000011011011100100101110101111211211112112222121222212212221121211121221122111221112212122211222112111111111111111111", "positions_angstrom": [[9.808, 4.388, 5.994], [6.827, 3.411, 7.788], [9.954, 5.084, 10.069], [0.954, 9.727, 6.442], [6.502, 7.398, 5.446], [4.949, 6.951, 9.858], [2.924, 4.455, 9.066], [2.878, 5.903, 8.35], [8.538, 7.56, 9.779], [0.759, 0.532, 5.456], [5.803, 4.938, 5.998], [9.678, 7.114, 7.45], [4.671, 5.667, 12.145], [7.193, 0.356, 11.484], [9.866, 4.404, 7.609], [2.994, 8.371, 9.053], [9.786, 1.163, 11.895], [4.779, 7.23, 7.283], [6.358, 0.833, 6.43], [8.762, 0.13, 11.141], [8.28, 4.0, 5.6], [10.03, 7.358, 5.886], [0.396, 3.266, 5.501], [7.738, 0.859, 7.328], [6.886, 6.754, 11.816], [0.888, 8.255, 5.76], [6.811, 3.658, 6.192], [9.678, 7.81, 10.903], [2.381, 9.813, 11.158], [4.859, 0.7, 7.146], [10.468, 3.954, 9.014], [2.617, 7.239, 11.393], [6.205, 4.751, 10.089], [3.263, 0.778, 7.58], [5.853, 3.52, 9.104], [2.866, 4.678, 10.67], [3.914, 7.117, 8.626], [10.159, 9.804, 7.464], [5.975, 1.471, 11.463], [6.037, 6.415, 6.641], [4.265, 3.652, 8.607], [0.331, 3.749, 12.122], [6.079, 2.204, 10.013], [1.546, 3.752, 8.705], [3.059, 5.766, 11.85], [0.844, 1.93, 6.306], [7.196, 6.24, 7.8], [6.655, 10.052, 5.449], [10.175, 5.834, 5.32], [4.436, 0.892, 11.497], [10.139, 2.613, 9.879], [2.39, 1.992, 6.869], [0.552, 8.202, 10.134], [2.988, 0.768, 10.778], [7.415, 8.677, 5.843], [9.207, 9.148, 11.736], [1.849, 1.807, 11.303], [3.173, 0.929, 9.182], [9.21, 0.554, 7.975], [8.287, 7.394, 8.218], [0.303, 2.317, 11.34], [6.299, 2.237, 5.585], [8.869, 8.301, 5.198], [2.121, 8.409, 10.415], [10.222, 1.77, 7.506], [8.44, 4.469, 12.446], [6.195, 2.365, 12.788], [5.776, 6.074, 10.937], [7.6, 8.695, 7.485], [8.986, 0.216, 9.541], [2.43, 9.941, 7.11], [9.757, 4.958, 11.711], [6.11, 0.88, 19.709], [9.242, 8.779, 16.366], [4.528, 5.916, 17.592], [6.13, 9.324, 23.526], [8.081, 1.987, 19.291], [6.14, 1.105, 15.795], [2.632, 9.326, 23.528], [10.012, 2.786, 19.011], [0.816, 6.42, 17.91], [7.127, 2.131, 14.571], [7.476, 8.409, 18.2], [4.377, 6.921, 21.524], [8.492, 6.955, 14.522], [9.025, 1.632, 14.733], [4.375, 2.923, 23.1], [9.628, 6.885, 23.485], [0.879, 9.645, 21.715], [2.629, 4.072, 23.538], [2.348, 2.793, 19.048], [6.126, 1.63, 23.471], [2.712, 8.214, 19.608], [2.629, 0.26, 21.994], [0.871, 1.675, 21.515], [6.131, 0.261, 21.998], [4.375, 1.67, 21.514], [4.693, 3.236, 18.184], [9.63, 0.265, 22.001], [9.63, 9.328, 23.533], [9.67, 5.59, 19.897], [4.38, 9.643, 21.709], [7.879, 1.674, 21.519], [4.38, 8.177, 23.104], [0.893, 1.342, 19.318], [7.985, 6.654, 19.365], [0.876, 2.923, 23.105], [2.978, 2.421, 16.846], [6.124, 4.072, 23.528], [0.812, 7.447, 19.505], [7.552, 7.464, 16.218], [6.014, 4.454, 17.025], [7.882, 8.177, 23.105], [0.754, 9.292, 18.49], [6.127, 5.512, 22.004], [2.628, 5.512, 22.01], [4.199, 6.803, 19.36], [4.363, 3.569, 15.837], [0.88, 8.179, 23.11], [9.627, 1.632, 23.475], [4.056, 0.719, 17.731], [1.365, 3.686, 16.716], [6.095, 8.761, 15.889], [9.629, 5.515, 22.011], [7.882, 6.923, 21.523], [9.231, 9.511, 18.262], [8.086, 0.63, 17.846], [6.095, 6.042, 19.908], [7.88, 4.397, 21.718], [7.883, 9.646, 21.712], [1.512, 0.88, 17.46], [2.629, 6.884, 23.481], [7.58, 5.91, 17.509], [2.625, 1.63, 23.466], [0.878, 4.398, 21.723], [6.132, 6.881, 23.475], [2.738, 9.608, 18.111], [9.403, 8.121, 19.702], [4.374, 4.394, 21.713], [7.877, 2.926, 23.105], [9.626, 4.074, 23.537], [4.311, 1.832, 19.455], [2.562, 5.658, 19.891], [0.875, 6.926, 21.527], [9.609, 0.402, 19.884], [5.994, 6.231, 15.404], [0.893, 4.502, 18.742], [7.217, 3.4, 18.341], [6.092, 10.292, 17.401], [10.386, 2.681, 15.705], [7.051, 3.921, 15.307], [9.978, 6.609, 11.98], [10.106, 8.457, 14.36], [1.712, 10.278, 15.016], [2.208, 5.533, 13.193], [2.522, 1.693, 15.031], [4.427, 7.506, 16.153], [7.165, 5.624, 13.586], [3.249, 4.368, 14.414], [2.638, 8.757, 16.212], [2.709, 0.406, 19.906], [4.57, 8.532, 18.076]]}, "run_times": ["melt and quench of 2 cells with the learned potential PET-MAD, 64 runs (162 atoms): 2,066 to 5,110 s each on 4 vCPUs (AMD EPYC, Intel Xeon).", "r²SCAN relaxation in VASP, 114 runs (162 atoms): 1,235 to 19,064 s each on 16 vCPUs (AMD EPYC, Intel Xeon).", "HSE06 single point in VASP, 3 runs (162 atoms): 1,603 to 1,974 s each on 16 vCPUs (AMD EPYC)."]}